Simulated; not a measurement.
{"formula": "CeGdCu2O2Se2", "space_group": "P4mm", "property": "relaxed structure and formation energy", "method": {"name": "r²SCAN", "program": "our DFT code", "known_error": "On compounds other than oxides and halides in our tests, it missed measured formation enthalpies by 0.06 eV per atom and volumes by 1.6% on average."}, "notes": ["A learned potential took the relaxation's first steps, and DFT finished it. No distortion of lower symmetry was looked for, except any that an order of spins or orbitals brings, so the crystal may be unstable against one.", "The hull is built from a list of measured and predicted phases of these elements, in the same method. Most of those were relaxed by a learned potential and then loosely by DFT, which in a few left the potential's cell as it was.", "In our tests the cohesive energies of 22 transition metals missed by 0.4 eV per atom on average, and a compound carries its elements' errors in proportion.", "A label such as Se1 counts that element's sites, in the structure's order.", "Our list of phases has no other structure of this formula, so none was compared.", "r²SCAN leaves the 4f electron of trivalent Ce at the Fermi level, which can make an insulator a metal. A partly filled 4f shell has several states in r²SCAN, and a calculation can end in one that is up to 0.1 eV per atom above the lowest. r²SCAN binds monovalent Cu in oxides too weakly against divalent Cu and the metal, by about 0.1 eV for each Cu atom in our test against measurement. So it makes Cu₂O unstable against CuO and Cu, though the real one is stable.", "Beside the open 4f shell of trivalent Ce, Eu or Yb, the gap in r²SCAN usually opens at the 4f levels, and was 4 to 8 times too narrow in our tests on five oxides.", "r²SCAN can choose the wrong magnetic order, or give one to a crystal that really has none.", "The moment on Ce is the spin alone, without the orbital moment, which opposes the spin and is usually larger."], "caution": "Some of these results are doubtful; see the notes after them.", "values": {"formation_energy_eV_per_atom": -2.152, "energy_above_hull_meV_per_atom": 27, "cohesive_energy_eV_per_atom": 5.47, "band_gap_eV": 0.38, "gap_is_direct": false, "least_direct_gap_eV": 0.39, "density_g_per_cm3": 7.42, "volume_Å3_per_atom": 17.19, "magnetic_order": "ferrimagnetic", "kind_of_order_is_decided_in_this_method": false, "net_moment_μB_per_formula_unit": 6.0, "dimensions_of_bonding": 3, "is_polar": true, "nearest_neighbours_Å": {"Gd–O": 2.28, "Ce–O": 2.34, "Cu–Se": 2.5}, "neighbours": {"Ce": "4 O at 2.34 Å and 4 Se at 3.26 Å [CeO₄Se₄ square antiprism; 1 more Se at 4.04 Å]", "Gd": "4 O at 2.28 Å and 4 Se at 3.26 Å [1 more Se at 4.05 Å]", "Cu": "4 Se at 2.50 Å and 4 Cu at 2.80 Å [CuSe₄ tetrahedron, angles 105 to 112°]", "O": "2 Gd at 2.28 Å and 2 Ce at 2.34 Å", "Se1": "4 Cu at 2.50 Å and 4 Gd at 3.26 Å", "Se2": "4 Cu at 2.50 Å and 4 Ce at 3.26 Å"}, "shortest_distances_of_other_pairs_Å": {"Ce–Gd": 3.68, "Gd–Cu": 3.75, "Ce–Cu": 3.76, "Ce–Ce": 3.96, "Gd–Gd": 3.96}, "lowest_mixture_of_other_formulas": [{"formula": "GdCuOSe", "space_group": "P4/nmm", "share_of_atoms": 0.5, "formation_energy_eV_per_atom": -2.147, "structure_is_from": "the Materials Project"}, {"formula": "Ce2CuO2Se2", "space_group": "P-4m2", "share_of_atoms": 0.438, "formation_energy_eV_per_atom": -2.527, "structure_is_by_analogy": true}, {"formula": "Cu", "share_of_atoms": 0.062}], "energy_above_that_mixture_meV_per_atom": 27}, "structure": {"cell": {"a": 3.962, "c": 8.763}, "sites": [["Ce", "1a", 0, 0, 0], ["Gd", "1b", 0.5, 0.5, 0.2715], ["Cu", "2c", 0.5, 0, 0.6347], ["O", "2c", 0.5, 0, 0.1427], ["Se", "1a", 0, 0, 0.4609], ["Se", "1b", 0.5, 0.5, 0.8093]], "relaxed_in": "r²SCAN", "before_relaxation": {"source": "a calculated one from the Open Quantum Materials Database", "space_group": "P4mm", "cell": {"a": 3.98, "c": 8.788}, "sites": [["Ce", "1a", 0, 0, 0], ["Gd", "1b", 0.5, 0.5, 0.2727], ["Cu", "2c", 0.5, 0, 0.6379], ["O", "2c", 0.5, 0, 0.1479], ["Se", "1a", 0, 0, 0.4642], ["Se", "1b", 0.5, 0.5, 0.8138]]}}, "repeats": [{"of": "relaxation and ground state", "report": ["VASP relaxed CeGdCu₂O₂Se₂ again in r²SCAN, from our DFT code's structure but with its own starting spins, with VASP's own PAW files and energies of the elements. Our DFT code's values are in brackets.", "It has space group P4mm, with a = 3.955 Å (3.962 Å), c = 8.776 Å (8.763 Å), and no atom shifted by more than 0.008 Å within the cell.", "Formation energy: −2.147 eV per atom (−2.152).", "Volume: 17.16 Å³ per atom (17.19).", "Net moment: 6.00 μB per formula unit (6.00).", "Largest site moment: 6.85 μB (6.84).", "Magnetism: undecided, since the lowest states are too close to rank with confidence. One has opposed spins and no net moment, and the results here are for another, which is ferrimagnetic, with a net moment of 6.00 μB per formula unit (μ₀M = 0.509 T). Spins are opposed in all of the Ce–Gd pairs at 3.68 Å and in none of the Ce–Ce pairs at 3.95 Å. The moments within atomic spheres, whose radii are about 0.4 of each atom's shortest bond and so grow with it, are Ce −0.89, Gd 6.85 μB.", "This is the lowest state found from six collinear starts. On the structure relaxed from parallel spins, rougher runs with fewer k-points give the states these energies in meV per Ce or Gd atom, by the share of pairs that are opposed: none of Ce–Gd at 3.67 Å, none of Ce–Ce at 3.96 Å and all of Ce–Gd at 6.97 Å, −1.3; this order (all of Ce–Gd at 3.67 Å, none of Ce–Ce at 3.96 Å and all of Ce–Gd at 6.97 Å), −0.6; all of Ce–Gd at 3.67 Å, none of Ce–Ce at 3.96 Å and none of Ce–Gd at 6.97 Å, 0.0; parallel, 0. With each relaxed and with the full k-points, the lowest of them no longer lies lower. The list leaves out further states, from 0.0 up.", "VASP gave no result for the bands, so that hasn't been repeated."], "run_times": {"this_calculation": ["The learned potential PET-OMat, finite-difference Hessian to precondition DFT's relaxation, 5 runs: from 6 s (8 atoms) to 13 s (16 atoms) on 4 vCPUs, summing to 48 s."]}}], "notes_on_the_results": {"notes": ["Through its 4 O and 4 Se, Ce shares faces with 4 Ce, edges with 4 Gd and 4 Cu, and corners with 4 Ce and 8 Cu. Through its 4 O and 4 Se, Gd shares faces with 4 Gd, edges with 4 Ce and 4 Cu, and corners with 4 Gd and 8 Cu. Through its 4 Se, Cu shares edges with 2 Ce, 2 Gd and 4 Cu, and corners with 4 Ce, 4 Gd and 4 Cu (Cu–Se–Cu 105°).", "The formation energy is relative to fcc Ce, ferromagnetic hcp Gd, fcc Cu, O₂ molecules and trigonal Se.", "The magnetic order is undecided, since the lowest states are too close to rank with confidence.", "A distortion to a lower symmetry shifts atoms by up to 0.02 Å, which is averaged out in the structure that is given. Before that averaging, Ce has 4 O (1 at 2.32, 2 at 2.35 and 1 at 2.36 Å).", "The band gap is indirect, from a point near k = (0.11, 0, 0.5) to Z. At their nearest, the two edges' k-points lie 0.18 Å⁻¹ apart. Both edges of the gap belong to the minority spin. The least direct gap within one spin lies at Z. Here k is in the reciprocal axes of the conventional cell."]}, "run_times": {"relaxation_and_ground_state": ["The learned potential PET-OMat, first guess at the structure, which DFT may not use (8 atoms): 12 s on 4 vCPUs (AMD EPYC).", "Our DFT code, r²SCAN single point, 7 runs (8 atoms, spin-polarised): from 37 s (64 k-points) to 4.2 min (648 k-points) on 4 vCPUs (Intel Xeon), summing to 14 min.", "Our DFT code, r²SCAN single point, 8 runs (spin-polarised): from 23 s (16 atoms, 196 k-points, light settings) to 11 min (16 atoms, 192 k-points, light settings) on 16 vCPUs, summing to 34 min.", "Our DFT code, r²SCAN relaxation, 6 runs (spin-polarised): from 3.2 min (8 atoms, 294 k-points, 8 steps) to 30 min (16 atoms, 150 k-points, 2 steps) on 16 vCPUs, summing to 95 min.", "Our DFT code, r²SCAN relaxation, with its SCF unconverged, 3 runs (16 atoms, spin-polarised): from 4.7 min (72 k-points) to 13 min (150 k-points) on 16 vCPUs (Intel Xeon), summing to 24 min.", "Our DFT code, r²SCAN single point with band energies, 2 runs (8 atoms, 294 k-points, spin-polarised): 4.0 min (bands at 246 k-points) and 4.5 min (bands at 38 k-points) on 16 vCPUs (Intel Xeon).", "Together these used 44 vCPU-hours."]}}